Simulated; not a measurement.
{"material": "amorphous SiO₂/largely crystalline HfO₂ with an oxide layer of 75% Ga and 25% Eu", "family": "dipole layers between amorphous silica and largely crystalline hafnia", "design": {"dopant": "Eu", "codopant": "Ga", "share": 75}, "added_cations_1e14_per_cm2": {"Eu": 1.81, "Ga": 5.44}, "method": "Learned potentials made this structure. NEP89 quenched the two films, and PET-MAD relaxed them, and then, with every mass set to 25 u, melted the middle of the stack at 5000 K, held it at 3200 K for 4.5 ps, cooled it to 1400 K in 9 ps and then to 100 K, and relaxed it. r²SCAN in VASP at 420 eV (PAW, Γ point, dipole correction) then relaxed it for up to 12 steps, towards 0.12 eV/Å. Atoms tagged 0 stayed where the potentials put them, and those tagged 2 moved as one body. A threshold shift is the vacuum step of a blank, which is the same stack with a layer of HfO₂, less this stack's. The learned potential is poor for open 4f shells, so it melted Y in place of Eu, and only the DFT relaxation tells the two apart. There Eu is trivalent, with its 4f electrons held in the core, so their levels are left out of the gap. Our DFT code has no PAW file of Eu, Gd or Yb with 4f in the core, so VASP calculated these cells. The undoped ones are our DFT code's.", "check_against_measurements": "This method missed its check: for six elements, differences between mean shifts were 0.32 V off, where 0.25 was allowed and predicting no change gives 0.44. That supports a large change's direction, and not its size. The other quantities are unchecked. No measured shift was compared for Eu. No measured shift was compared for Ga.", "limits": "There is no silicon channel, gate metal or fixed charge, and the layer was put at the interface by hand. The potentials have no explicit long-range electrostatics. PET-MAD's energies favour large dipoles more than r²SCAN's do, so it probably exaggerates differences between layers. The slab's free faces can set its gap. The melt's height is fixed by an assumed volume for each oxide, which the added thickness mostly repeats.", "note": "This is one small glass. Its step scatters from glass to glass by 0.6 to 1.2 V, depending on the layer, so only the mean of many is a prediction. A state's shares are of its weight inside VASP's PAW spheres, and another division would give other shares.", "zero_of_the_shifts": "The blank only adds HfO₂ to HfO₂, which should shift nothing, yet its vacuum step lies 0.26 ± 0.05 V from that of the stack with no layer, for an unknown cause. So the zero of these shifts is unsure by about that much, and those from the blank were mostly more negative than the measured ones. This layer's mean shift is negative from the blank and positive from the stack with no layer, so the calculation doesn't show which way it moves a threshold.", "threshold_shift_of_all_cells_V": {"mean": -0.096, "standard_error": 0.076, "cells": 128, "mean_from_the_stack_with_no_layer": 0.169}, "r2SCAN": {"vacuum_step_hafnia_less_silica_eV": -1.228, "slab_gap_eV": 4.084, "highest_filled_state_shares": {"O": 0.84, "Si": 0.0, "Hf": 0.05, "Ga": 0.02, "Eu": 0.1}, "lowest_empty_state_shares": {"O": 0.45, "Si": 0.04, "Hf": 0.07, "Ga": 0.41, "Eu": 0.02}, "threshold_shift_V": -0.124, "largest_force_left_eV_per_angstrom": 0.102, "dopants": {"Eu": {"effective_coordination_number": 5.51, "oxygen_bond_angstrom": 2.293, "share_of_its_oxygens_on_Si": 0.09, "share_of_its_oxygens_on_Hf": 0.91}, "Ga": {"effective_coordination_number": 3.69, "oxygen_bond_angstrom": 1.849, "share_of_its_oxygens_on_Si": 0.53, "share_of_its_oxygens_on_Hf": 0.35}}, "Si_O_Si_bridges": 42, "oxygens_on_one_Si": 12, "O_O_bonds": 0}, "structure_from_the_learned_potentials": {"cell_angstrom": [10.5, 10.5, 29.0], "elements": "O O O O Si O O Si O Si O Si O O O O O Si Si O O Si Si Si O Si O O O Si O O O Si Si O O O Si O Si O O Si O Si O O Si O O O O O Si O O O O O O Si O Si Si O O O Si O O Si O O Hf O O O O O Hf O Hf Hf O O O Hf Hf O Hf Hf O O Hf Hf O O O O O O O O O Hf O O Hf Hf O O O O O O O Hf O O O Hf Hf Hf O Hf Hf O O O Hf O O O Hf O O O Hf O Hf O Hf O O Ga Ga O Ga Eu Ga O O O Ga O Ga O O O O O Eu O", "tags": "11101010110011101010101001111111010100000111000000000001100111001111000111221212221211212222211111112212122121221211212111211122221221122111212211111111111111111111", "positions_angstrom": [[1.03, 6.23, 13.309], [7.553, 7.835, 10.153], [9.428, 2.628, 12.314], [5.884, 2.443, 5.764], [9.802, 1.692, 11.029], [0.564, 1.267, 5.678], [8.958, 4.463, 14.104], [8.22, 1.629, 8.564], [9.063, 5.986, 9.389], [4.137, 5.127, 10.625], [4.979, 0.571, 7.529], [3.121, 4.092, 7.946], [7.085, 7.063, 13.389], [0.841, 9.373, 10.016], [2.138, 0.368, 11.917], [8.508, 2.124, 5.524], [9.968, 0.224, 11.679], [9.2, 8.319, 6.141], [1.605, 8.161, 9.28], [8.0, 7.351, 5.535], [5.56, 1.055, 10.055], [5.835, 0.018, 8.782], [0.077, 7.502, 13.057], [1.862, 1.843, 9.041], [3.276, 1.653, 5.895], [4.523, 7.708, 9.326], [8.495, 1.922, 10.103], [3.218, 4.957, 9.303], [5.951, 4.386, 14.741], [2.678, 6.064, 13.327], [10.337, 4.73, 11.383], [1.025, 6.733, 9.856], [7.012, 6.582, 7.812], [10.223, 6.078, 10.497], [3.934, 6.487, 6.433], [3.107, 8.246, 9.882], [9.583, 1.3, 7.76], [5.411, 6.386, 5.739], [4.66, 1.943, 6.713], [0.157, 7.94, 5.492], [6.974, 6.236, 6.21], [0.594, 1.926, 10.07], [3.162, 1.937, 9.963], [9.141, 4.206, 12.414], [1.915, 0.639, 7.949], [9.534, 1.0, 6.157], [1.792, 3.168, 8.078], [2.84, 7.321, 5.574], [8.152, 7.243, 8.772], [7.395, 0.229, 8.375], [2.162, 9.77, 5.688], [4.149, 7.168, 7.875], [7.429, 4.682, 5.892], [3.195, 5.057, 6.658], [1.643, 8.293, 6.071], [4.396, 1.751, 12.4], [5.078, 6.477, 10.288], [9.048, 9.944, 5.89], [7.467, 2.858, 7.805], [0.976, 8.721, 12.577], [4.929, 3.709, 10.807], [4.529, 2.09, 10.818], [4.41, 3.12, 7.802], [1.981, 0.748, 6.304], [6.003, 10.211, 15.783], [3.217, 5.559, 11.871], [5.48, 9.0, 9.155], [7.632, 2.289, 15.826], [7.337, 3.072, 6.197], [9.196, 7.953, 7.744], [1.437, 8.235, 7.668], [0.901, 9.949, 11.547], [6.053, 0.433, 17.3], [0.638, 8.978, 19.581], [2.399, 0.516, 23.081], [0.646, 6.914, 23.505], [7.54, 5.731, 19.316], [2.402, 9.762, 21.496], [4.316, 0.535, 19.43], [5.9, 9.77, 21.493], [9.398, 0.517, 23.079], [5.899, 7.242, 21.694], [9.174, 9.904, 19.327], [5.899, 0.519, 23.077], [5.481, 5.634, 17.527], [0.188, 2.195, 15.325], [5.899, 1.992, 21.687], [5.832, 4.533, 19.311], [7.65, 8.356, 21.977], [7.65, 4.474, 23.45], [5.899, 5.769, 23.082], [0.651, 3.102, 21.978], [4.15, 4.473, 23.453], [0.656, 3.728, 19.769], [7.715, 7.152, 17.942], [7.676, 1.984, 17.963], [2.017, 0.88, 18.064], [1.985, 6.472, 18.764], [3.062, 4.927, 14.377], [4.841, 9.104, 15.737], [0.649, 4.472, 23.45], [9.4, 7.238, 21.684], [7.677, 8.533, 19.84], [7.652, 6.916, 23.504], [4.245, 5.802, 19.737], [7.65, 3.106, 21.976], [2.399, 7.235, 21.69], [9.801, 6.187, 18.178], [4.148, 8.354, 21.98], [9.34, 4.525, 19.248], [7.65, 9.724, 23.452], [0.648, 9.721, 23.447], [9.034, 3.574, 17.493], [2.399, 1.985, 21.689], [9.488, 0.788, 17.904], [4.171, 8.554, 19.901], [4.147, 6.915, 23.509], [4.157, 4.776, 15.999], [9.4, 1.988, 21.689], [7.763, 3.235, 19.789], [4.308, 2.728, 15.796], [4.145, 7.155, 18.253], [4.149, 3.105, 21.978], [2.98, 8.523, 15.46], [9.625, 7.104, 11.714], [2.618, 9.974, 19.36], [2.399, 5.765, 23.082], [5.899, 4.52, 21.495], [4.149, 1.665, 23.505], [4.151, 9.723, 23.454], [2.488, 4.646, 19.407], [7.648, 1.666, 23.502], [9.397, 9.765, 21.494], [2.555, 0.025, 14.825], [5.904, 9.802, 19.322], [9.4, 4.515, 21.492], [0.649, 1.663, 23.508], [9.195, 8.582, 17.793], [0.653, 7.703, 17.891], [7.484, 0.575, 19.497], [9.399, 5.768, 23.076], [2.989, 4.084, 17.55], [0.65, 8.351, 21.976], [2.402, 4.514, 21.497], [7.777, 4.951, 11.93], [7.636, 6.79, 11.643], [7.945, 8.085, 14.761], [5.957, 3.037, 17.989], [9.262, 3.166, 15.609], [0.694, 0.478, 16.343], [5.959, 2.5, 15.029], [3.4, 6.708, 16.389], [7.476, 9.569, 15.568], [5.948, 8.198, 18.04], [7.341, 5.473, 14.443], [3.214, 7.528, 13.763], [3.232, 0.735, 13.316], [0.981, 8.614, 16.139], [4.07, 3.284, 19.855], [2.819, 8.773, 17.787], [7.713, 6.609, 15.932], [9.626, 7.946, 14.217], [3.96, 2.049, 17.842], [5.678, 0.751, 14.574]]}, "structure_after_r2SCAN": {"cell_angstrom": [10.5, 10.5, 29.0], "elements": "O O O O Si O O Si O Si O Si O O O O O Si Si O O Si Si Si O Si O O O Si O O O Si Si O O O Si O Si O O Si O Si O O Si O O O O O Si O O O O O O Si O Si Si O O O Si O O Si O O Hf O O O O O Hf O Hf Hf O O O Hf Hf O Hf Hf O O Hf Hf O O O O O O O O O Hf O O Hf Hf O O O O O O O Hf O O O Hf Hf Hf O Hf Hf O O O Hf O O O Hf O O O Hf O Hf O Hf O O Ga Ga O Ga Eu Ga O O O Ga O Ga O O O O O Eu O", "tags": "11101010110011101010101001111111010100000111000000000001100111001111000111221212221211212222211111112212122121221211212111211122221221122111212211111111111111111111", "positions_angstrom": [[1.183, 6.148, 13.155], [7.6, 7.865, 10.153], [9.498, 2.603, 12.283], [5.884, 2.443, 5.764], [9.829, 1.63, 11.025], [0.564, 1.267, 5.678], [9.208, 4.465, 14.007], [8.22, 1.629, 8.564], [9.075, 5.983, 9.365], [4.25, 5.102, 10.533], [4.979, 0.571, 7.529], [3.121, 4.092, 7.946], [7.202, 7.049, 13.346], [0.924, 9.401, 10.023], [2.228, 0.38, 11.969], [8.508, 2.124, 5.524], [10.047, 0.186, 11.711], [9.2, 8.319, 6.141], [1.652, 8.176, 9.273], [8.0, 7.351, 5.535], [5.563, 1.026, 10.054], [5.835, 0.018, 8.782], [0.231, 7.427, 12.992], [1.862, 1.843, 9.041], [3.276, 1.653, 5.895], [4.562, 7.706, 9.314], [8.514, 1.875, 10.11], [3.251, 4.972, 9.275], [6.184, 4.313, 14.539], [2.814, 5.962, 13.223], [10.428, 4.68, 11.253], [1.069, 6.737, 9.797], [7.012, 6.582, 7.812], [10.279, 6.062, 10.429], [3.934, 6.487, 6.433], [3.155, 8.245, 9.884], [9.583, 1.3, 7.76], [5.411, 6.386, 5.739], [4.66, 1.943, 6.713], [0.157, 7.94, 5.492], [6.974, 6.236, 6.21], [0.608, 1.883, 10.064], [3.174, 1.964, 9.954], [9.275, 4.187, 12.332], [1.915, 0.639, 7.949], [9.534, 1.0, 6.157], [1.792, 3.168, 8.078], [2.84, 7.321, 5.574], [8.152, 7.243, 8.772], [7.395, 0.229, 8.375], [2.162, 9.77, 5.688], [4.149, 7.168, 7.875], [7.429, 4.682, 5.892], [3.195, 5.057, 6.658], [1.643, 8.293, 6.071], [4.47, 1.88, 12.355], [5.157, 6.47, 10.233], [9.048, 9.944, 5.89], [7.467, 2.858, 7.805], [1.089, 8.689, 12.553], [5.065, 3.7, 10.639], [4.572, 2.122, 10.758], [4.41, 3.12, 7.802], [1.981, 0.748, 6.304], [6.312, 10.145, 15.518], [3.345, 5.433, 11.794], [5.517, 8.989, 9.119], [7.914, 2.199, 15.571], [7.337, 3.072, 6.197], [9.196, 7.953, 7.744], [1.437, 8.235, 7.668], [1.004, 9.951, 11.566], [6.285, 0.332, 17.042], [0.986, 8.809, 19.338], [2.749, 0.375, 22.794], [0.996, 6.773, 23.218], [7.864, 5.571, 19.064], [2.752, 9.622, 21.21], [4.625, 0.373, 19.199], [6.25, 9.629, 21.206], [9.748, 0.376, 22.792], [6.249, 7.102, 21.407], [9.518, 9.806, 19.072], [6.249, 0.379, 22.79], [5.736, 5.448, 17.293], [0.48, 2.063, 15.023], [6.249, 1.852, 21.4], [6.146, 4.39, 19.039], [8.0, 8.216, 21.69], [8.0, 4.333, 23.163], [6.249, 5.628, 22.795], [1.001, 2.961, 21.692], [4.5, 4.332, 23.166], [0.993, 3.603, 19.503], [8.113, 7.071, 17.808], [7.973, 1.87, 17.705], [2.248, 0.693, 17.884], [2.354, 6.339, 18.479], [3.157, 4.818, 14.276], [5.258, 8.942, 15.415], [0.999, 4.331, 23.163], [9.75, 7.097, 21.397], [8.051, 8.403, 19.573], [8.002, 6.776, 23.217], [4.574, 5.66, 19.498], [8.0, 2.965, 21.689], [2.749, 7.094, 21.404], [10.128, 6.088, 18.0], [4.498, 8.214, 21.694], [9.667, 4.378, 18.987], [8.0, 9.583, 23.165], [0.998, 9.581, 23.16], [9.351, 3.46, 17.234], [2.749, 1.844, 21.402], [9.79, 0.727, 17.703], [4.514, 8.399, 19.637], [4.497, 6.774, 23.222], [4.406, 4.647, 15.77], [9.75, 1.847, 21.402], [8.109, 3.079, 19.511], [4.547, 2.606, 15.467], [4.506, 7.008, 18.011], [4.499, 2.965, 21.692], [3.349, 8.416, 15.273], [9.725, 7.07, 11.671], [2.941, 9.808, 19.107], [2.749, 5.625, 22.795], [6.249, 4.38, 21.208], [4.499, 1.524, 23.218], [4.501, 9.582, 23.167], [2.825, 4.516, 19.144], [7.998, 1.526, 23.215], [9.747, 9.625, 21.207], [2.903, -0.055, 14.793], [6.209, 9.676, 19.054], [9.75, 4.374, 21.206], [0.999, 1.522, 23.221], [9.582, 8.513, 17.53], [1.004, 7.55, 17.647], [7.792, 0.419, 19.195], [9.749, 5.627, 22.789], [3.265, 3.934, 17.294], [1.0, 8.21, 21.689], [2.752, 4.373, 21.211], [7.893, 4.934, 11.909], [7.718, 6.775, 11.605], [8.121, 8.044, 14.673], [6.27, 2.909, 17.713], [9.571, 3.058, 15.361], [0.901, 0.296, 16.101], [6.234, 2.415, 14.755], [3.784, 6.606, 16.14], [7.848, 9.64, 15.348], [6.302, 8.059, 17.806], [7.566, 5.438, 14.359], [3.413, 7.418, 13.578], [3.422, 0.777, 13.295], [1.347, 8.39, 15.89], [4.401, 3.15, 19.577], [3.213, 8.661, 17.51], [7.946, 6.554, 15.839], [9.811, 7.759, 14.206], [4.23, 1.855, 17.543], [5.948, 0.664, 14.303]]}, "run_times": ["melt and quench of 2 cells with the learned potential PET-MAD, 64 runs (164 atoms): 3,142 to 5,667 s each on 4 vCPUs (AMD EPYC).", "r²SCAN relaxation in VASP, 128 runs (164 atoms): 1,102 to 7,473 s each on 16 vCPUs (AMD EPYC, Intel Xeon).", "HSE06 single point in VASP, 4 runs (164 atoms): 1,458 to 1,995 s each on 16 vCPUs (AMD EPYC, Intel Xeon)."]}